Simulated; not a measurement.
{"formula": "Tl2SnGeCl6", "space_group": "Cm", "property": "band gap", "method": {"name": "HSE06, without phonons or spin–orbit coupling, but for the values that name the coupling", "program": "dft", "known_error": "In our tests on 56 compounds of Tl, Pb or Bi, HSE06 without spin–orbit coupling missed the measured gap by 0.5 eV on average, and was usually too wide."}, "notes": ["HSE06's band edges were sought on its k-mesh, at points where the ground state's bands lie at or near their edges, and where its own levels pointed to a narrower gap. So a place that symmetry doesn't fix is usually taken from those bands, and is only rough.", "The change that spin–orbit coupling makes to the gap is from HSE06 made self-consistent with it.", "If this is a halide perovskite, its gap with the coupling is far too narrow: in our tests by 0.5 eV with germanium, and in static cubic cells by 1.1 to 2.1 with tin and 1.5 with lead.", "Coordinates of k are in the reciprocal axes of the conventional cell."], "caution": "The crystal's structure or ground state is in some doubt; see the notes after the results.", "structure": {"cell": {"a": 15.984, "b": 7.373, "c": 8.105, "beta": 139.68}, "sites": [["Tl", "2a", 0, 0, 0], ["Tl", "2a", 0.4734, 0, 0.5469], ["Sn", "2a", 0.6988, 0, 0.3197], ["Ge", "2a", 0.185, 0, 0.767], ["Cl", "2a", -0.0245, 0, 0.5573], ["Cl", "2a", 0.4542, 0, -0.0823], ["Cl", "4b", 0.1283, 0.2379, 0.4982], ["Cl", "4b", 0.2, 0.2419, 0.1105]], "relaxed_in": "r²SCAN+rVV10", "starting_structure": "a calculated one from the Alexandria database"}, "values": {"band_gap_eV": 3.67, "gap_type": "indirect, but nearly direct", "valence_top_at": "near k = (0.6, 0, −0.01)", "conduction_bottom_at": "zone-boundary point k = (1, 0, 0)", "least_direct_gap_eV": 3.68, "least_direct_gap_at": "zone-boundary point k = (1, 0, 0)", "band_gap_with_spin_orbit_eV": 3.51, "gap_type_with_spin_orbit": "indirect", "least_direct_gap_with_spin_orbit_eV": 3.55}, "ground_state": {"method": "r²SCAN+rVV10", "program": "dft", "energy_above_hull_meV_per_atom": 65, "band_gap_eV": 3.17, "band_gap_with_spin_orbit_eV": 3.0, "magnetic_order": "none"}, "notes_on_the_results": {"notes": ["At their nearest, the two edges' k-points lie 0.25 Å⁻¹ apart.", "The remaining notes are on the crystal's structure and ground state.", "The crystal's relaxation moved far from the starting structure."]}, "run_times": {"this_property": ["HSE06 single point with band energies, 2 runs (10 atoms): 28 s (18 k-points, bands at 5 k-points) and 31 s (16 k-points, bands at 3 k-points) on 16 vCPUs (Intel Xeon).", "HSE06+SOC single point with band energies (10 atoms, 16 k-points, bands at 3 k-points): 3.3 min on 16 vCPUs (Intel Xeon).", "Together these used 69 vCPU-minutes."]}}